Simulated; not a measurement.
{"formula": "Cs4Y3UTe8", "space_group": "R-3m", "property": "electric field gradients and quadrupole couplings", "method": {"name": "r²SCAN+rVV10", "program": "dft", "known_error": "In our tests on 74 crystals, none a known magnet or with a U, 83 quadrupole couplings lay typically 10% from the measured ones, but small ones can be far off, and in four salts with nearly degenerate d orbitals Fe's Mössbauer splittings were mostly 1.6 to 3 times too large."}, "notes": ["The gradients are for atoms at rest. Vzz is the tensor's principal value of largest size. A coupling is the size of eQVzz/h, for the isotope's tabulated quadrupole moment Q (Stone, IAEA, INDC(NDS)-0833, 2021). A site's number counts its element's sites in the structure's order.", "Spin–orbit coupling is left out, which can move the gradients at and beside U and Te. In our tests it moved some heavy elements' by next to nothing, and Bi's in Bi₂Se₃ by over half.", "The gradients are those of the magnetic state, whose order, uneven filling of the orbitals or slight distortion can give a site a gradient or an asymmetry that the structure's symmetry forbids. Where it makes a site's atoms differ, the largest is given. An NQR line leaves out the hyperfine field of that order, which would split it.", "The remaining notes are on the crystal's structure and ground state.", "A partly filled 5f shell has several states in r²SCAN, and a calculation can end in one that is up to 0.1 eV per atom above the lowest, with another gap and another ranking of the magnetic orders.", "The ground state's moments on uranium are the spins alone, without the orbital moments that spin–orbit coupling brings. The real moments on uranium, and their order, may be quite different, or they may vanish.", "The ground state's two gaps alone don't show whether spin–orbit coupling has inverted the bands.", "With spin–orbit coupling a gap in r²SCAN+rVV10 is usually too narrow, unless the bands are inverted, so it needn't be nearer the real one than the gap without.", "r²SCAN+rVV10 can choose the wrong magnetic order, or give one to a crystal that really has none."], "caution": "The crystal's structure or ground state is in some doubt; see the notes after the results.", "values": {"sites": {"Cs1": {"Vzz_1e21_V_per_m2": -10.7, "asymmetry": 0.0, "Vzz_axis": "along c", "isotope": "133Cs", "quadrupole_coupling_size_MHz": 0.885, "highest_NQR_line_MHz": 0.19}, "Cs2": {"Vzz_1e21_V_per_m2": -9.88, "asymmetry": 0.05, "Vzz_axis": "along c", "isotope": "133Cs", "quadrupole_coupling_size_MHz": 0.819, "highest_NQR_line_MHz": 0.176}, "Y": {"Vzz_1e21_V_per_m2": 0.5, "asymmetry": 0.79}, "U": {"Vzz_1e21_V_per_m2": null}, "Te1": {"Vzz_1e21_V_per_m2": -1.63, "asymmetry": 0.0}, "Te2": {"Vzz_1e21_V_per_m2": -4.32, "asymmetry": 0.33}}}, "structure": {"cell": {"a": 9.077, "c": 26.589}, "sites": [["Cs", "3a", 0, 0, 0], ["Cs", "9e", 0.5, 0, 0], ["Y", "9d", 0.5, 0, 0.5], ["U", "3b", 0, 0, 0.5], ["Te", "6c", 0, 0, 0.2303], ["Te", "18h", 0.1634, 0.8366, 0.1022]], "relaxed_in": "r²SCAN+rVV10", "starting_structure": "a calculated one from the Alexandria database"}, "ground_state": {"method": "r²SCAN+rVV10", "program": "dft", "energy_above_hull_meV_per_atom": 0, "magnetic_order": "ferromagnetic", "kind_of_order_is_decided_in_this_method": false}, "notes_on_the_results": {"notes": ["In 10²¹ V/m², Vzz comes out as +2.35 (asymmetry 0.00) at U. That isn't given as a value, since the f shell may be partly filled, and this calculation can't be relied on for which of its orbitals are filled.", "The remaining notes are on the crystal's structure and ground state.", "The magnetic order is undecided, since the lowest states are too close to rank with confidence. The spins lie 9.1 Å or more apart and hardly couple, so they would be paramagnetic at all but the lowest temperatures.", "The gap depends on the order: in r²SCAN+rVV10 and on the same k-points, another state, with opposed spins and no net moment, has a gap that is 0.05 eV wider.", "In r²SCAN+rVV10, a gap as narrow as this crystal's is often half the real one, or less."]}, "run_times": {"this_property": ["r²SCAN+rVV10 single point with electric field gradients (16 atoms, 4×4×4 k-mesh, spin-polarised): 58 s on 16 vCPUs (Intel Xeon)."]}}